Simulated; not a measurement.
{"formula": "CaCd2P2", "space_group": "P-3m1", "property": "elastic stiffness", "method": {"name": "r²SCAN, from the stresses under strains of about 1% with the atoms relaxed, at 0 K", "program": "dft", "known_error": "In our tests of r²SCAN on semiconductors and insulators without moments, the bulk modulus was typically 6% from the measured one (167 crystals), and the shear modulus 4%, mostly too high (57)."}, "notes": ["The constants are the independent ones, in Voigt's notation, with x along a and y in the plane of a and b.", "The first three moduli are a polycrystal's, as Hill's means of Reuss's and Voigt's bounds, and they give the sound speeds and the Debye temperature. The hydrostatic bulk modulus is a single crystal's, in the limit of zero pressure. The minimum conductivity is Cahill's estimate of what vibrations alone would carry in the same solid fully disordered, at high temperature, and isn't the crystal's.", "An elastically stable crystal can still have unstable vibrations.", "The remaining notes are on the crystal's structure and ground state.", "The gap in r²SCAN is typically 20 to 30% too narrow, by our tests."], "structure": {"cell": {"a": 4.288, "c": 7.043}, "sites": [["Ca", "1a", 0, 0, 0], ["Cd", "2d", "1/3", "2/3", 0.3617], ["P", "2d", "1/3", "2/3", 0.7592]], "relaxed_in": "r²SCAN", "starting_structure": "a measured one from the Crystallography Open Database"}, "values": {"bulk_modulus_GPa": 62.3, "shear_modulus_GPa": 38.0, "young_modulus_GPa": 94.7, "poisson_ratio": 0.25, "elastically_stable": true, "elastic_constants_GPa": {"C11": 126, "C12": 42.0, "C13": 32.9, "C33": 98.7, "C44": 34.2, "C14": -1.2}, "density_g_per_cm3": 4.84, "hydrostatic_bulk_modulus_GPa": 61.7, "bulk_modulus_bounds_GPa": [61.7, 62.9], "shear_modulus_bounds_GPa": [37.7, 38.2], "universal_anisotropy_index": 0.08, "bulk_over_shear_modulus": 1.64, "young_moduli_along_x_y_z_GPa": [106, 106, 85.8], "linear_compressibilities_along_x_y_z_per_TPa": [4.57, 4.57, 7.08], "longitudinal_sound_speed_km_per_s": 4.83, "transverse_sound_speed_km_per_s": 2.8, "mean_sound_speed_km_per_s": 3.11, "debye_temperature_K": 328, "minimum_lattice_thermal_conductivity_W_per_m_K": 0.73}, "measured": ["Measured: density 4.87 g/cm³ (CaAl2Si2 type, X-ray density, X-ray diffraction)."], "ground_state": {"method": "r²SCAN", "program": "dft", "energy_above_hull_meV_per_atom": 0, "magnetic_order": "none"}, "run_times": {"this_property": ["r²SCAN relaxation in a fixed cell for the elastic constants, 4 runs (5 atoms, 196 k-points): from 7 s to 11 s (both of those: 3 steps) on 4 vCPUs, summing to 33 s."]}}